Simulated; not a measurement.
{"formula": "RbK2CdF5", "space_group": "Immm", "property": "band gap", "method": {"name": "HSE06, without phonons or spin–orbit coupling, but for the values that name the coupling", "program": "dft"}, "notes": ["Coordinates of k are in the reciprocal axes of the conventional cell."], "structure": {"cell": {"a": 4.318, "b": 6.257, "c": 12.578}, "sites": [["Rb", "2a", 0, 0, 0], ["K", "4j", 0.5, 0, 0.2882], ["Cd", "2c", 0.5, 0.5, 0], ["F", "2d", 0.5, 0, 0.5], ["F", "8l", 0, 0.2421, 0.3701]], "relaxed_in": "r²SCAN", "starting_structure": "a calculated one from the Alexandria database"}, "values": {"band_gap_eV": 6.22, "gap_type": "indirect", "valence_top_at": "zone-boundary point k = (0.5, 0.5, 0)", "conduction_bottom_at": "Γ", "least_direct_gap_eV": 6.48, "least_direct_gap_at": "Γ", "band_gap_with_spin_orbit_eV": 6.21}, "ground_state": {"method": "r²SCAN", "program": "dft", "energy_above_hull_meV_per_atom": 21, "band_gap_eV": 4.95, "magnetic_order": "none"}, "notes_on_the_results": {"notes": ["The gap with spin–orbit coupling is HSE06's, less the 0.01 eV that the coupling takes from the gap in r²SCAN on this structure."], "on_the_method": {"known_error": "In our tests on 19 halides to which it gave over 6 eV, HSE06 was 2 eV narrower than the measured gap on average."}}, "run_times": {"this_property": ["HSE06 single point with band energies (9 atoms, 36 k-points, bands at 4 k-points): 19 s on 16 vCPUs (Intel Xeon).", "r²SCAN+SOC single point with band energies (9 atoms, 72 k-points, with a search for the band edges over many further k-points): 6 s on 16 vCPUs (AMD EPYC).", "Together these used 6.7 vCPU-minutes.", "Of these, the runs added for a study of the band edges with spin–orbit coupling (methods run: r²SCAN+SOC) used 96 vCPU-seconds.", "A calculation may also rest on runs that weren't added for it."]}}